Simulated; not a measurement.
{"formula": "Cd3BeS4", "space_group": "P-43m", "property": "point defect", "of": {"defect": "Cl on S's site"}, "method": {"name": "HSE06 supercell at one k-point, with the atoms held where r²SCAN left them after a search in PBEsol, and corrected for its size", "program": "VASP 6.6.1, with our DFT code for the band gap and the permittivities, and pydefect 0.10.1 for the correction"}, "notes": ["Only the nearest neighbours are listed, so longer bonds may be left out.", "The remaining notes are on the crystal's structure and ground state.", "The gap in r²SCAN is typically 20 to 30% too narrow, by our tests."], "caution": "Some of these results are doubtful; see the notes after them.", "structure": {"cell": {"a": 5.616}, "sites": [["Cd", "3c", 0, 0.5, 0.5], ["Be", "1a", 0, 0, 0], ["S", "4e", 0.2216, 0.2216, 0.2216]], "relaxed_in": "r²SCAN", "starting_structure": "a calculated one from the Alexandria database"}, "values": {"host_band_gap_eV": 2.76, "stable_charges": null, "transition_levels": [{"charges": "+1/-1", "above_valence_band_eV": null, "below_conduction_band_eV": null}]}, "ground_state": {"method": "r²SCAN", "program": "our DFT code", "energy_above_hull_meV_per_atom": 51, "magnetic_order": "none"}, "notes_on_the_results": {"notes": ["Charges from +1 to −3 were calculated, in a supercell of 48 atoms whose images lie 9.7 Å apart. There, at one mean-value k-point, away from Γ, VASP relaxed 20 defect structures with PBEsol, and then, with r²SCAN, the best at each charge that the defect held. A relaxation stops, often at its first step in the second functional, once it is predicted to gain under 4 meV more in the first or 8 meV in the second, and that gain is counted. One that runs out of steps may have up to 50 meV left. The size correction (after Kumagai and Oba) uses a static permittivity of 9.0.", "VASP then ran HSE06 on two of the defect's structures and on the perfect cell, with the atoms held. Those are the states that were stable in r²SCAN or might become so, and the hybrid hasn't tested any other charge. The valence-band top is the perfect cell's highest level, moved by r²SCAN's step from its k-point to the true top, and the gap of 2.8 eV is HSE06's by our DFT code.", "As the Fermi level rises through the gap, the defect's charge seems to go from +1 to −1. (+1/−1) isn't settled: at a charge of 0, the search for a trapped electron found only one that has at most a quarter of its orbital on any one atom, and whose depth this method can't give. Whatever that state's energy, the charges +1 and −1 cross 2.71 eV above the valence-band top and 0.04 eV below the conduction-band bottom, so the donor level is at least that deep. The charge of −1 may not be stable at all, since the state at a charge of 0 may lie lower.", "Counting from the valence-band top, the study from r²SCAN's energies, in the same gap, has (+1/−1) unsettled at 2.62 eV.", "At a charge of +1, it has 1 Be at 2.24 Å and 3 Cd at 2.81 Å, where S had 1 Be at 2.16 Å and 3 Cd at 2.54 Å. At a charge of −1, it has 1 Be at 1.94 Å and 3 Cd at 2.83 Å, where S had 1 Be at 2.16 Å and 3 Cd at 2.54 Å, and lies 0.8 Å off the site.", "HSE06 often makes so wide a gap too narrow, by a few tenths of an eV or, in the widest, by over 2 eV, so levels may lie further from one edge or both than is given, and one just inside the true gap may be missed."], "on_the_method": {"known_error": "Twenty donors' levels were 0.13 eV from measured ones on average, but the eight deeper than 0.1 eV were 0.3 off and the worst 1.2."}}, "run_times": {"this_property": ["Our DFT code, r²SCAN single point (8 atoms, 54 k-points): 6 s on 4 vCPUs (AMD EPYC).", "Our DFT code, HSE06 single point with band energies (8 atoms, 54 k-points, bands at 2 k-points): 23 s on 16 vCPUs (AMD EPYC).", "Our DFT code, r²SCAN single point with band energies (8 atoms, 5×5×5 k-mesh, bands at 4 k-points): 6 s on 4 vCPUs (AMD EPYC).", "Our DFT code, r²SCAN DFPT Γ-point phonons, permittivity and Born charges with their ground state (8 atoms, 5×5×5 k-mesh, further k-points of its own for the field's response): 24 s on 16 vCPUs (AMD EPYC).", "pydefect, finite-size charge corrections, 26 runs: 2 to 3 s each on 4 vCPUs (AMD EPYC), summing to 55 s.", "Its runs, timed or not, include those on the perfect crystal, and the semilocal search for the defect's structures."]}}